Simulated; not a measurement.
{"formula": "Sc6GeS5", "space_group": "C2/m", "property": "surface energy and work function", "of": {"face": "(0 1 0)", "termination": "Sc2S2, with Sc2GeS at 1.86 Å beneath it as cut"}, "method": {"name": "r²SCAN on a slab", "program": "dft", "known_error": "In our r²SCAN tests, work functions were 0.2 eV too low on average and up to 0.7 (37 faces of 16 crystals), and five elements' mean surface energies within 21% of measurement; compounds' are untested."}, "notes": ["The surface stress is rough: in our test on one face of a metal, it went from 0.8 to 1.9 N/m with the mesh and the thickness.", "The cut breaks 20.4 Sc–S (2.63 to 2.64 Å) bonds per nm², for the two new faces together.", "The slab is bare and stoichiometric. A learned potential (PET-OMat) chose its cut and starting positions, from which r²SCAN relaxed it. A reconstruction may have been missed, and no other thickness was tried."], "structure": {"cell": {"a": 6.452, "b": 11.171, "c": 6.451, "beta": 109.49}, "sites": [["Sc", "4i", 0.25, 0, 0.7514], ["Sc", "8j", 0.2507, 0.3341, 0.7507], ["Ge", "2a", 0, 0, 0], ["S", "2d", 0, 0.5, 0.5], ["S", "4g", 0, 0.3332, 0], ["S", "4h", 0, 0.1674, 0.5]], "relaxed_in": "r²SCAN", "starting_structure": "a calculated one from the Alexandria database", "slab": {"atoms": 24, "thickness_A": 11.2, "surface_cell": {"a": 6.45, "b": 6.45, "gamma": 109.5}}}, "values": {"surface_energy_J_per_m2": 1.11, "work_function_eV": 2.89, "tensile_surface_stress_averaged_over_directions_N_per_m": 1.0, "outer_atoms_move_out_from_slab_middle_A": {"Sc": -0.19, "S": 0.06}}, "ground_state": {"method": "r²SCAN", "program": "dft", "energy_above_hull_meV_per_atom": 7, "magnetic_order": "none"}, "run_times": {"this_property": ["The learned potential PET-OMat, first guess at the structure, which DFT may not use (12 atoms): 7 s on 4 vCPUs (AMD EPYC).", "The learned potential PET-OMat, screening and relaxations of candidate slabs, 3 runs (at most 112 atoms): from 24 s (1 face) to 2.8 min (17 faces) on 16 vCPUs, summing to 3.6 min.", "r²SCAN relaxation in a fixed cell, 3 runs (cell with vacuum): from 27 s (24 atoms, 36 k-points, 5 steps) to 52 s (48 atoms, 20 k-points, 4 steps) on 16 vCPUs (AMD EPYC), summing to 2.1 min.", "r²SCAN single point, 6 runs: from 26 s (12 atoms, 1,000 k-points) to 70 s (48 atoms, 42 k-points, cell with vacuum) on 16 vCPUs (AMD EPYC), summing to 4.6 min.", "Together these used 2.8 vCPU-hours.", "These runs were for 3 cuts of its faces together."]}}